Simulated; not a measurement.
{"formula": "HgTl2Te", "space_group": "R-3m", "property": "Bader charges", "method": {"name": "r²SCAN+rVV10, with Bader's analysis of the density", "program": "our DFT code", "known_error": "In our tests on over 100 crystals, our DFT code's and VASP's mean charges of an element differed by 0.01 e in the median, and by about 0.3 e at most, in perchlorates, where our DFT code's match a calculation with all the electrons."}, "notes": ["A Bader charge is not an oxidation state: in a salt it's usually smaller, and in an alloy it also counts how the atoms share the space.", "Our own script averages the atoms' charges, and gives any maximum of the density on a bond between two like atoms of a non-metal or metalloid to those atoms.", "The values leave out spin–orbit coupling.", "The remaining notes are on the crystal's structure and ground state.", "With spin–orbit coupling a gap in r²SCAN+rVV10 is usually too narrow, so it needn't be nearer the real one than the gap without."], "caution": "The crystal's structure or ground state is in some doubt; see the notes after the results.", "values": {"mean_charges_e": {"Hg": -0.09, "Tl": 0.39, "Te": -0.7}, "mean_basin_volumes_Å3": {"Hg": 30.6, "Tl": 28.9, "Te": 39.9}}, "structure": {"cell": {"a": 5.029, "c": 17.582}, "sites": [["Hg", "3a", 0, 0, 0], ["Tl", "6c", 0, 0, 0.2537], ["Te", "3b", 0, 0, 0.5]], "relaxed_in": "r²SCAN+rVV10", "starting_structure": "a calculated one from the Alexandria database"}, "ground_state": {"method": "r²SCAN+rVV10", "program": "our DFT code", "energy_above_hull_meV_per_atom": 23, "magnetic_order": "none"}, "notes_on_the_results": {"notes": ["The remaining notes are on the crystal's structure and ground state.", "The crystal's relaxation began in space group C2/m with 4 atoms in the primitive cell, and ended within 0.03 Å of the higher symmetry of space group R-3m.", "In r²SCAN+rVV10, a gap as narrow as this crystal's is often half the real one, or less."]}, "run_times": {"this_property": ["Our DFT code, r²SCAN+rVV10 single point with Bader charges (4 atoms, 300 k-points): 20 s on 4 vCPUs (Intel Xeon)."]}}